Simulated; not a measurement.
{"material": "amorphous La₆₂Al₃₈ oxynitride with 14% N", "family": "amorphous high-κ oxides", "design": {"base": "La", "second": "Al", "second_percent": 38, "third": null, "third_percent": 0, "fourth": null, "fourth_percent": 0, "nitrogen": 14}, "nominal_atomic_percent": {"Al": 15.82, "La": 25.81, "N": 8.17, "O": 50.19}, "method": "One cell of this glass, which learned potentials quenched from the melt and DFT then relaxed. One cell's values scatter about the glass's. Springs kept the hot anions from pairing. So fast a quench leaves more disorder than a real glass has, and the composition may really crystallise or unmix. VASP then calculated the cells in r²SCAN+rVV10 at one k-point, without spin. A cell counts as relaxed if no force is over 0.15 eV/Å. A learned potential proposes how the ions follow a strain or a field, and directions in which it slides are pinned. That can leave one cell's modulus a fifth too high. The moduli are Voigt's averages, an upper bound. Neighbours are counted within 1.32 times the cation's usual distance to its three nearest anions, and their means are over the cations. The mean bond length averages each kind of bond's median. The formation energy is from the elements' crystals and molecules, whose runs had their own cutoff and k-meshes, with no correction. The electrons' responses are plain r²SCAN's. The spectrum is of independent electrons on a finer mesh, with the empty bands raised by HSE06's shift. Tauc's line is fitted where α is 30,000 to 200,000 per cm, and no gap is given where it ends well below the cells' lowest transitions. The index is at 633 nm, from ε∞ in a finite field, with that spectrum's dispersion.", "check_against_measurements": {"summary": "Against measurements on dense films and bulk glasses of oxides and oxynitrides, this method's mean error, and its root-mean-square error in a change, were: density 1% low and 5% (45 cases); Young's modulus 18% low and 21% (29 cases); index 1% high and 3% (34 cases); dielectric constant κ 3% low and 37% (76 cases); Tauc gap 13% low and 23% (31 cases, and 1 with no value). Over amorphous materials of all sorts, they were 1% high and 2% for 50 bond lengths, and 1% high and 13% for 53 coordination numbers. No formation energy or thermal conductivity was compared.", "properties": {"density": {"bar": "met", "least_change_taken_as_resolved": "12%"}, "Young's modulus": {"bar": "missed, with an error in a change of 21% (23% among films), against a bar of 11% and 64% for predicting no change", "least_change_taken_as_resolved": "26%"}, "refractive index": {"bar": "missed, with an error in a change of 4.1% among films, against a bar of 3.5% and 19% for predicting no change", "least_change_taken_as_resolved": "7%"}, "dielectric constant κ": {"bar": "missed, with an error in a change of 37% (45% among films), against a bar of 15% and 90% for predicting no change", "least_change_taken_as_resolved": "57%"}, "Tauc gap": {"bar": "missed, with an error in a change of 23%, against a bar of 9% and 39% for predicting no change", "least_change_taken_as_resolved": "26%"}, "mean bond length": {"bar": "missed, with an error in a change of 2.7% among films, against a bar of 2% and 22% for predicting no change", "least_change_taken_as_resolved": "4%"}, "mean coordination number": {"bar": "missed, with an error in a change of 13% (15% among films), against a bar of 10% and 69% for predicting no change", "least_change_taken_as_resolved": "17%"}}}, "known_limit": "In the comparison with measurements, five of nine films with much La or Zr had a calculated κ of 1.6 to 1.8 times the measured one, though two of LaLuO₃ had a third too little. So a rise in κ that comes from adding either may not be real.", "atoms_in_the_cell": {"Al": 16, "La": 27, "N": 9, "O": 51}, "density_g_per_cm3": 5.394, "youngs_modulus_gpa": 96.05, "mean_coordination": 5.465, "mean_bond_length_angstrom": 2.294, "formation_energy_ev_per_atom": -3.192, "static_dielectric_constant": 22.393, "refractive_index": 2.066, "tauc_gap_ev": 3.73, "bulk_modulus_gpa": 84.281, "shear_modulus_gpa": 36.659, "electronic_dielectric_constant": 4.099, "hse06_gap_between_levels_at_gamma_ev": 3.512, "failures": [], "structure_from_the_learned_potential": {"cubic_cell_side_angstrom": 11.653, "positions_angstrom": {"Al": [[3.497, 5.703, 4.852], [7.952, 8.435, 2.327], [8.973, 5.35, 6.326], [6.772, 6.944, 0.026], [1.475, 2.481, 8.918], [2.503, 8.637, 4.832], [10.327, 4.248, 3.665], [9.891, 10.646, 0.763], [2.358, 11.323, 3.937], [10.807, 8.799, 3.096], [9.133, 2.244, 10.942], [6.449, 4.111, 11.041], [8.914, 2.479, 7.963], [1.176, 6.551, 2.632], [1.062, 10.177, 6.756], [11.223, 3.059, 6.263]], "La": [[0.875, 7.991, 9.848], [3.433, 4.97, 0.019], [5.478, 1.99, 9.0], [4.269, 8.181, 2.219], [4.636, 8.34, 9.949], [9.903, 5.77, 0.893], [9.355, 9.221, 5.904], [8.341, 1.924, 2.2], [4.318, 1.508, 1.545], [6.663, 10.775, 0.004], [7.223, 2.278, 5.616], [2.778, 11.341, 9.755], [1.456, 3.066, 3.441], [6.578, 4.977, 2.998], [6.264, 5.171, 7.901], [2.764, 5.094, 8.245], [6.06, 10.99, 3.98], [3.67, 1.777, 5.967], [10.788, 4.64, 9.328], [5.946, 7.598, 5.56], [10.838, 0.468, 4.487], [0.124, 6.73, 6.033], [8.534, 7.676, 9.098], [10.586, 11.344, 9.095], [6.627, 10.815, 7.662], [1.379, 10.293, 1.145], [0.645, 2.32, 0.167]], "N": [[1.562, 3.805, 10.21], [9.521, 7.084, 6.867], [5.182, 11.072, 9.61], [8.584, 4.276, 7.832], [10.51, 4.599, 5.447], [5.084, 4.182, 9.772], [9.318, 0.644, 0.221], [5.633, 0.543, 5.99], [10.181, 3.69, 11.557]], "O": [[5.047, 6.927, 0.271], [7.084, 9.614, 5.711], [2.591, 3.142, 1.423], [2.244, 9.638, 3.322], [2.476, 6.486, 1.521], [1.769, 8.589, 6.418], [10.661, 2.549, 3.228], [2.488, 9.273, 10.919], [3.033, 1.866, 8.31], [10.811, 10.41, 2.321], [4.78, 6.203, 3.784], [4.053, 6.133, 6.472], [8.89, 4.53, 2.717], [10.435, 6.766, 10.408], [2.055, 11.185, 5.661], [6.442, 2.808, 3.551], [0.751, 6.26, 8.199], [0.772, 1.089, 9.724], [0.72, 2.074, 5.369], [4.756, 10.11, 1.125], [9.879, 2.059, 9.335], [8.485, 9.622, 1.139], [8.837, 9.828, 8.359], [2.946, 4.058, 4.888], [6.441, 0.601, 1.791], [11.053, 10.807, 6.631], [6.917, 8.431, 10.755], [0.537, 3.378, 7.705], [7.742, 6.883, 1.476], [0.046, 7.75, 2.016], [11.125, 10.064, 11.211], [2.485, 0.507, 0.275], [3.817, 0.624, 3.667], [2.977, 6.718, 9.781], [0.082, 5.14, 2.857], [4.229, 8.889, 4.774], [5.616, 3.994, 0.957], [9.834, 1.972, 6.513], [7.368, 2.603, 10.831], [6.206, 7.615, 8.108], [7.373, 5.429, 5.467], [11.438, 8.78, 4.716], [9.194, 8.272, 3.509], [6.431, 8.65, 3.124], [2.103, 6.872, 4.247], [1.187, 0.563, 2.981], [1.092, 10.099, 8.547], [7.562, 1.357, 7.974], [8.406, 0.57, 4.117], [7.437, 5.598, 10.765], [5.369, 3.229, 6.943]]}}, "structure_relaxed_by_dft": {"cubic_cell_side_angstrom": 11.641, "positions_angstrom": {"Al": [[3.396, 5.763, 4.843], [7.939, 8.498, 2.434], [8.967, 5.315, 6.31], [6.827, 6.936, 0.15], [1.478, 2.475, 8.919], [2.132, 8.802, 4.777], [10.288, 4.198, 3.647], [9.874, 10.641, 0.753], [2.368, 11.33, 3.785], [10.865, 8.802, 3.027], [9.178, 2.271, 10.958], [6.496, 4.127, 11.078], [8.921, 2.472, 7.981], [1.124, 6.521, 2.59], [0.981, 10.114, 6.75], [11.221, 2.979, 6.257]], "La": [[0.894, 7.996, 9.671], [3.433, 5.013, 0.015], [5.516, 2.018, 9.001], [4.19, 8.128, 2.293], [4.619, 8.351, 10.187], [9.869, 5.782, 0.886], [9.355, 9.13, 5.913], [8.312, 1.907, 2.189], [4.458, 1.803, 1.646], [6.676, 10.741, 11.61], [7.236, 2.295, 5.649], [2.839, 11.389, 9.715], [1.411, 3.046, 3.456], [6.572, 4.998, 3.08], [6.245, 5.21, 7.858], [2.808, 5.059, 8.224], [6.085, 11.057, 4.03], [3.691, 1.855, 5.951], [10.824, 4.639, 9.322], [5.748, 7.707, 5.594], [10.841, 0.411, 4.443], [0.161, 6.596, 5.994], [8.533, 7.633, 9.106], [10.581, 11.364, 9.084], [6.651, 10.77, 7.706], [1.377, 10.379, 0.994], [0.701, 2.357, 0.196]], "N": [[1.589, 3.811, 10.193], [9.585, 7.021, 6.863], [5.234, 11.176, 9.598], [8.526, 4.253, 7.804], [10.471, 4.503, 5.437], [5.16, 4.243, 9.783], [9.328, 0.666, 0.236], [5.627, 0.57, 6.054], [10.246, 3.692, 11.579]], "O": [[5.11, 6.792, 0.384], [7.114, 9.617, 5.736], [2.59, 3.259, 1.473], [2.293, 9.683, 3.057], [2.439, 6.522, 1.483], [1.616, 8.479, 6.521], [10.619, 2.496, 3.245], [2.42, 9.304, 10.811], [3.036, 1.9, 8.276], [10.841, 10.409, 2.272], [4.728, 6.185, 3.791], [3.996, 6.153, 6.462], [8.837, 4.454, 2.718], [10.488, 6.757, 10.373], [1.93, 10.848, 5.422], [6.315, 2.76, 3.571], [0.774, 6.15, 8.146], [0.804, 1.097, 9.767], [0.738, 1.962, 5.384], [4.847, 9.609, 0.677], [9.9, 2.093, 9.35], [8.47, 9.65, 1.211], [8.855, 9.78, 8.374], [2.808, 4.121, 4.957], [6.359, 0.504, 1.788], [10.98, 10.746, 6.564], [7.012, 8.356, 10.783], [0.546, 3.328, 7.685], [7.745, 6.922, 1.642], [11.568, 7.639, 1.938], [11.051, 10.071, 11.136], [2.683, 0.572, 0.272], [3.802, 0.696, 3.693], [2.977, 6.712, 9.79], [0.049, 5.09, 2.845], [3.961, 8.836, 4.794], [5.64, 3.928, 0.999], [9.828, 1.918, 6.543], [7.414, 2.619, 10.88], [6.227, 7.662, 8.082], [7.371, 5.443, 5.438], [0.11, 8.798, 4.535], [9.251, 8.388, 3.58], [6.392, 8.747, 3.198], [2.015, 6.864, 4.187], [1.181, 0.627, 2.897], [1.067, 10.213, 8.508], [7.585, 1.335, 8.016], [8.365, 0.589, 4.11], [7.567, 5.57, 10.962], [5.335, 3.279, 6.92]]}}, "run_times": ["melt and quench on the learned potential PET-MAD-S 1.6 (with VASP's single points, to correct its pressure), 6 runs (96 to 103 atoms): 6,187 to 7,664 s each on 4 vCPUs (AMD EPYC).", "r²SCAN+rVV10 relaxation in VASP, 6 runs (96 to 103 atoms): 611 to 2,193 s each on 16 vCPUs (AMD EPYC, Intel Xeon).", "r²SCAN response to a field in VASP, 4 runs (101 to 103 atoms): 2,767 to 4,027 s each on 16 vCPUs (AMD EPYC).", "r²SCAN+rVV10 force constants in VASP, 4 runs (101 to 103 atoms): 968 to 1,202 s each on 16 vCPUs (AMD EPYC).", "r²SCAN+rVV10 elastic constants in VASP, with no result: 1,428 s on 16 vCPUs (AMD EPYC).", "HSE06 levels in VASP, 4 runs (101 to 103 atoms): 322 to 418 s each on 16 vCPUs (AMD EPYC, Intel Xeon).", "r²SCAN optical spectrum in VASP, 4 runs (101 to 103 atoms): 1,152 to 1,292 s each on 16 vCPUs (AMD EPYC).", "r²SCAN+rVV10 elastic constants in VASP, 5 runs (96 to 103 atoms): 1,588 to 3,467 s each on 16 vCPUs (AMD EPYC)."]}